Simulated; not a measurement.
{"formula": "CdSO4", "space_group": "Pmn2_1", "property": "piezoelectric response", "method": {"name": "r²SCAN, from the Berry phases and stresses of strained cells, the Born charges and the vibrations at Γ, at 0 K", "program": "dft", "known_error": "In our tests of r²SCAN on three crystals like wurtzite, d₃₃ was 2 to 20% from the measured one, and a soft crystal's coefficients, or those whose electrons' and atoms' parts largely cancel, can be much further off."}, "notes": ["The coefficients are the independent ones of one domain, in Voigt's notation, with x along a and y in the plane of a and b. e is for a held strain, and d for a free crystal. Both change sign in the inverted crystal.", "The remaining notes are on the crystal's structure and ground state.", "The gap in r²SCAN is typically 20 to 30% too narrow, by our tests."], "caution": "Some of these results are doubtful; see the notes after them.", "structure": {"cell": {"a": 6.578, "b": 4.712, "c": 4.741}, "sites": [["Cd", "2a", 0, 0.1389, 0], ["S", "2a", 0, 0.666, 0.478], ["O", "2a", 0, 0.3593, 0.4181], ["O", "2a", 0, 0.7005, 0.7879], ["O", "4b", 0.1796, 0.8066, 0.3478]], "relaxed_in": "r²SCAN", "starting_structure": "a measured one from the Crystallography Open Database"}, "values": {"largest_longitudinal_e_C_per_m2": 1.16, "largest_longitudinal_d_pC_per_N": 21.6, "largest_shear_d_pC_per_N": 37.6, "size_of_hydrostatic_d_pC_per_N": 17.4, "largest_longitudinal_g_mV_m_per_N": 163, "largest_thickness_coupling_k2_percent": 15.8, "largest_shear_thickness_coupling_k2_percent": 28.8, "largest_clamped_film_e31f_C_per_m2": 1.74, "largest_harvesting_figure_GPa": 35.4, "e_C_per_m2": {"e15": -0.28, "e24": -0.05, "e31": -0.93, "e32": 0.95, "e33": 1.16}, "d_pC_per_N": {"d15": -12.0, "d24": -1.2, "d31": -20.9, "d32": 16.7, "d33": 21.6}, "elastic_constants_GPa": {"C11": 163, "C12": 59.3, "C13": 69.2, "C22": 94.2, "C23": 28.7, "C33": 98.4, "C44": 39.9, "C55": 23.2, "C66": 22.2}}, "ground_state": {"method": "r²SCAN", "program": "dft", "energy_above_hull_meV_per_atom": 0, "magnetic_order": "none"}, "notes_on_the_results": {"notes": ["The longitudinal e is largest in size along c, at +1.16 C/m². Of that, −0.42 comes from the electrons with the atoms held, and +1.58 from the atoms' shifts, to which the vibration at 127 cm⁻¹ (48% O, 27% Cd and 25% S, by kinetic energy) gives +0.89.", "A plate's most nearly longitudinal thickness vibration has a coupling k² of up to 15.8%, with the plate's normal along c. Along it, the static permittivity with the cell held is 8.2, and the stiffness against stretching is 98 GPa. A shear thickness vibration's k² is up to 28.8%, with the normal along (x, y, z) = (0.53, 0.00, 0.85). Its motion is along (x, y, z) = (0.79, 0.00, −0.62), with an e of 0.89 C/m² in size and a stiffness at zero field of 27.9 GPa. The static permittivity along that normal is 7.9.", "In a film that its substrate holds in the plane, the transverse coefficient e₃₁,f, which is the charge on its faces for a stretch in the plane, is up to 1.74 C/m² in size, with the film's normal along c. With that normal, e₃₁,f is −1.74 C/m² for a stretch along (x, y, z) = (1.00, 0.00, 0.00), against +0.62 for one across that. Of the −1.74, +0.49 comes from the electrons with the atoms held, and −2.23 from the atoms' shifts. The harvesting figure e₃₁,f²/ε is up to 35.4 GPa, with the normal along c, where the film's relative permittivity is 9.7.", "In size, the largest longitudinal d is 21.6 pC/N, along c. The largest voltage coefficient g of a plate with electrodes on its faces, which is d over the free crystal's permittivity, both along its normal, is 163 mV m/N, along c. The largest shear coefficient of any cut is 37.6 pC/N in size, with the field along c, and the shear in the plane normal to the field. The hydrostatic coefficient, which is the polarisation that an equal pressure on all sides gives, is 17.4 pC/N in size. For a field along the polar axis, in whichever sense gives the larger result, the least of the three principal strain coefficients is −20.9 pC/N.", "Without the outer atoms of its molecular groups or complex anions, the crystal is within 0.2 Å of having an inversion centre. So the effect rests on the orientation that those have here."]}, "run_times": {"this_property": ["r²SCAN DFPT Γ-point phonons, permittivity and Born charges with their ground state (12 atoms, 72 k-points, further k-points of its own for the field's response): 1.8 min on 4 vCPUs (Intel Xeon Platinum 8375C).", "r²SCAN single point with Berry-phase polarisation, 7 runs (12 atoms, 144 k-points): 20 to 30 s each on 4 vCPUs (Intel Xeon), summing to 3.0 min.", "Together these used 19 vCPU-minutes."]}}